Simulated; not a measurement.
{"formula": "Mo3Cr", "space_group": "Fm-3m", "property": "magnetic ordering temperature, exchange couplings and magnons", "method": {"name": "r²SCAN linear response, with a classical Monte Carlo", "program": "The DFT code and UppASD 6.0.2"}, "notes": ["The spins are turned slightly, with all the electrons free to relax, and the energy is mapped on E = −Σ J e·e over pairs of unit vectors, so a positive J favours parallel spins.", "The Curie–Weiss temperature is much rougher than an ordering temperature, and can have the wrong sign where couplings compete.", "A coupling's neighbours are the number of such pairs that an atom of its first site has, on average.", "An element's sites are numbered as they come in the structure.", "The remaining notes are on the crystal's structure and ground state.", "r²SCAN puts the magnetic metals Cr, Fe and Co too low in energy beside many of their compounds, so one that has been made can seem unstable, most of all where that element is among its competing phases.", "r²SCAN can give a metal moments that are too large, or that the real one lacks, and can choose the wrong order."], "caution": "Some of these results are doubtful; see the notes after them.", "values": {"curie_temperature_K": 538, "mean_field_temperature_K": 555, "curie_weiss_temperature_K": 555, "model_keeps_the_order": true, "magnon_bandwidth_meV": 299, "mean_spins_by_hirshfeld_partitioning_μB": {"Cr": 1.17}, "chief_couplings": [{"pair": "Cr–Cr", "distance_Å": 4.37, "neighbours": 12, "J_meV": 2.77}, {"pair": "Cr–Cr", "distance_Å": 6.18, "neighbours": 6, "J_meV": 2.42}, {"pair": "Cr–Cr", "distance_Å": 7.57, "neighbours": 24, "J_meV": 2.6}, {"pair": "Cr–Cr", "distance_Å": 8.74, "neighbours": 12, "J_meV": -0.46}, {"pair": "Cr–Cr", "distance_Å": 10.71, "neighbours": 8, "J_meV": 1.66}, {"pair": "Cr–Cr", "distance_Å": 11.56, "neighbours": 48, "J_meV": 0.22}]}, "structure": {"cell": {"a": 6.181}, "sites": [["Mo", "4a", 0, 0, 0], ["Mo", "8c", 0.25, 0.25, 0.25], ["Cr", "4b", 0.5, 0.5, 0.5]], "relaxed_in": "r²SCAN", "starting_structure": "a calculated one from the Alexandria database"}, "ground_state": {"method": "r²SCAN", "program": "dft", "energy_above_hull_meV_per_atom": 116, "magnetic_order": "ferrimagnetic"}, "notes_on_the_results": {"notes": ["In this calculation it is a metal. The moments on Mo1 (0.20 μB) and Mo2 (0.53 μB) count as induced, and not as spins. Induced moments are by Hirshfeld's partitioning. The spins of Cr are given the atoms' own moments, by Hirshfeld's partitioning, since the DFT code's figure for the moment that turns with each is much smaller, or of the other sign. The magnons depend on that choice, and are rough.", "All of one atom's couplings add up to: Cr +144 meV. The model fades them out between 12 and 24 Å, and each sum is of the faded ones, though the chief couplings are given whole.", "In the model this order is stable against every small turn, so no spiral, canting or other order lies lower.", "Moments this small change their size as they turn, which the model leaves out, so the temperatures may be wrong by a factor of two or more.", "The magnons are from linear spin-wave theory without anisotropy, and the stiffness D of ħω = Dq² is 10800 meV Å². That is an exchange stiffness A of 24 pJ/m. The stiffness is for the crystal's own net moment, which is 0.28 times the sum of the model's spins. With the two so far apart, neither stiffness is given as a value. The higher magnons would be broadened by the electrons' spin flips. The model holds these small moments at a fixed size, so its magnons may be far off.", "The response is on a k-mesh of 1,331 points, with a smearing of 0.1 eV.", "A metal's distant couplings converge slowly. In our test on 142 metals of up to 16 atoms, by the force theorem, a k-mesh 1.5 times as fine, with the couplings faded out by 36 Å, changed the mean-field temperature by a median 1%. It changed those stiffnesses and magnon speeds that we would give as values by a median 3%, and one in ten by over 14%, and it reversed the order's stability against small turns in 9 of the metals."]}, "run_times": {"this_property": ["r²SCAN single point (4 atoms, 6×6×6 k-mesh, spin-polarised, light settings): 6 s on 4 vCPUs (Intel Xeon).", "r²SCAN single point with exchange couplings (4 atoms, 11×11×11 k-mesh, spin-polarised): 3.2 min on 4 vCPUs (Intel Xeon).", "UppASD, classical Heisenberg Monte Carlo temperature scan with the model's ground state and spin waves (1 spin and 479 couplings per cell, supercells of some thousands of spins): 7.3 min on 2 vCPUs (AMD EPYC).", "Together these used 28 vCPU-minutes."]}}